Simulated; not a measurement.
{"material": "amorphous SiO₂/largely crystalline HfO₂ with an oxide layer of 50% Sr and 50% Ta", "family": "dipole layers between amorphous silica and largely crystalline hafnia", "design": {"dopant": "Ta", "codopant": "Sr", "share": 50}, "added_cations_1e14_per_cm2": {"Sr": 3.63, "Ta": 3.63}, "method": "Learned potentials made this structure. NEP89 quenched the two films, and PET-MAD relaxed them, and then, with every mass set to 25 u, melted the middle of the stack at 5000 K, held it at 3200 K for 4.5 ps, cooled it to 1400 K in 9 ps and then to 100 K, and relaxed it. r²SCAN at 500 eV (PAW, Γ point, dipole correction) then relaxed it for up to 12 steps, towards 0.12 eV/Å. Atoms tagged 0 stayed where the potentials put them, and those tagged 2 moved as one body. The undoped stacks' and crystalline oxides' values were calculated beforehand in the DFT code, with the same PAW files. A threshold shift is the vacuum step of a blank, which is the same stack with a layer of HfO₂, less this stack's.", "check_against_measurements": "This method missed its check: for six elements, differences between mean shifts were 0.32 V off, where 0.25 was allowed and predicting no change gives 0.44. That supports a large change's direction, and not its size. The other quantities are unchecked. Measured with Sr alone, in other stacks: the most negative of five caps of unknown dose (Kirsch et al., Applied Physics Letters, 2008), whose shifts were 0.25 to 0.6 V in size (Sivasubramani et al., VLSI Symposium 2007).", "limits": "There is no silicon channel, gate metal or fixed charge, and the layer was put at the interface by hand. The potentials have no explicit long-range electrostatics. PET-MAD's energies favour large dipoles more than r²SCAN's do, so it probably exaggerates differences between layers. The slab's free faces can set its gap. The melt's height is fixed by an assumed volume for each oxide, which the added thickness mostly repeats.", "note": "This is one small glass. Its step scatters from glass to glass by 0.6 to 1.2 V, depending on the layer, so only the mean of many is a prediction. A state's shares are as the DFT code divides it among the atoms, and another division would give other shares.", "zero_of_the_shifts": "The blank only adds HfO₂ to HfO₂, which should shift nothing, yet its vacuum step lies 0.26 ± 0.05 V from that of the stack with no layer, for an unknown cause. So the zero of these shifts is unsure by about that much, and those from the blank were mostly more negative than the measured ones.", "threshold_shift_of_all_cells_V": {"mean": -0.627, "standard_error": 0.074, "cells": 128, "mean_from_the_stack_with_no_layer": -0.362}, "r2SCAN": {"vacuum_step_hafnia_less_silica_eV": 0.056, "slab_gap_eV": 3.459, "highest_filled_state_shares": {"O": 0.95, "Si": 0.0, "Hf": 0.05, "Sr": 0.0, "Ta": 0.0}, "lowest_empty_state_shares": {"O": 0.34, "Si": 0.01, "Hf": 0.02, "Sr": 0.02, "Ta": 0.6}, "threshold_shift_V": -1.606, "largest_force_left_eV_per_angstrom": 0.386, "dopants": {"Sr": {"effective_coordination_number": 6.25, "oxygen_bond_angstrom": 2.597, "share_of_its_oxygens_on_Si": 0.62, "share_of_its_oxygens_on_Hf": 0.25}, "Ta": {"effective_coordination_number": 4.51, "oxygen_bond_angstrom": 1.917, "share_of_its_oxygens_on_Si": 0.35, "share_of_its_oxygens_on_Hf": 0.35}}, "Si_O_Si_bridges": 42, "oxygens_on_one_Si": 12, "O_O_bonds": 0}, "structure_from_the_learned_potentials": {"cell_angstrom": [10.5, 10.5, 30.0], "elements": "O O Si O O O O O O O Si O O O Si Si O O Si Si O O Si Si O O Si O Si Si O Si Si Si Si Si O Si Si O Si O Si O O O O O Si O O O O O O Si O O O O O O O Si O O Si O O O O O Hf O O Hf O O O O O Hf Hf Hf O Hf O O O O Hf O O O Hf O O Hf Hf O O O O O O O Hf O O O Hf Hf Hf O O O O O O O O Hf O O O Hf Hf Hf O Hf O Hf O O Hf O O O O Hf Hf Hf O O Sr O Sr Ta O O O Sr O O O O O Sr O O O Ta O Ta O Ta", "tags": "0101110100101101000010010111110001110000000001010000111101111101111110002112122122111122222122111122112112122111211221212211211212222112112212211111111111111111111111", "positions_angstrom": [[8.918, 8.432, 8.674], [2.721, 0.267, 12.448], [9.775, 1.052, 7.44], [7.949, 10.181, 10.413], [1.027, 10.03, 10.542], [5.776, 0.594, 11.522], [4.837, 8.443, 8.272], [9.701, 6.364, 13.234], [6.283, 1.078, 8.888], [0.777, 1.049, 6.853], [9.563, 7.963, 13.083], [5.702, 6.305, 5.844], [0.348, 8.777, 13.735], [4.949, 6.603, 10.267], [7.134, 6.383, 6.716], [1.881, 8.227, 13.904], [3.78, 4.45, 5.589], [2.109, 9.531, 5.728], [1.842, 8.138, 6.569], [5.511, 2.351, 8.242], [9.958, 3.863, 14.26], [2.535, 3.349, 7.542], [4.111, 5.93, 6.239], [8.098, 3.92, 10.739], [6.579, 3.515, 8.019], [1.768, 6.728, 14.448], [0.517, 1.103, 10.272], [3.985, 5.03, 12.621], [2.398, 6.006, 15.788], [8.479, 8.658, 10.235], [4.159, 5.885, 7.863], [8.142, 3.76, 7.741], [2.794, 3.078, 9.111], [2.642, 1.507, 13.505], [2.664, 4.324, 11.945], [10.193, 4.818, 12.986], [8.94, 2.442, 7.141], [2.239, 0.499, 6.426], [9.228, 8.556, 7.083], [8.087, 7.658, 6.314], [5.133, 6.892, 8.706], [8.111, 5.044, 6.716], [3.501, 2.99, 6.278], [4.367, 2.756, 9.311], [4.866, 2.257, 6.768], [10.431, 1.652, 11.62], [2.849, 6.98, 5.92], [6.847, 4.957, 11.067], [3.508, 9.333, 8.601], [3.264, 0.193, 7.707], [6.653, 6.576, 8.258], [2.259, 8.384, 8.138], [9.492, 8.399, 11.506], [1.231, 4.86, 12.454], [2.893, 2.791, 12.533], [2.347, 9.639, 11.345], [0.204, 7.961, 6.626], [2.628, 4.243, 10.299], [7.488, 2.389, 10.917], [7.31, 7.6, 10.603], [2.483, 8.323, 12.348], [1.664, 4.61, 16.016], [8.663, 4.085, 9.252], [6.867, 0.883, 10.411], [3.523, 9.52, 10.221], [9.226, 4.239, 11.808], [6.295, 6.497, 11.164], [1.816, 1.891, 9.623], [3.204, 7.37, 19.802], [9.102, 10.183, 6.831], [2.8, 1.732, 5.495], [9.939, 0.973, 9.06], [10.367, 8.032, 24.078], [10.169, 0.22, 18.733], [8.629, 2.881, 19.776], [6.867, 2.784, 24.08], [0.208, 7.774, 19.217], [1.62, 4.077, 24.452], [3.367, 1.309, 22.691], [5.345, 10.49, 20.703], [10.365, 9.283, 22.494], [3.367, 2.783, 24.078], [5.392, 1.089, 19.03], [10.243, 9.405, 20.382], [8.611, 0.01, 20.931], [8.628, 6.653, 19.114], [8.617, 1.638, 24.505], [3.367, 6.56, 22.693], [6.868, 6.559, 22.692], [8.616, 9.327, 24.452], [8.617, 5.446, 22.98], [4.582, 0.353, 17.129], [10.368, 6.561, 22.689], [1.616, 1.636, 24.503], [1.698, 0.917, 18.957], [1.596, 5.195, 20.774], [7.086, 5.173, 18.656], [10.295, 3.942, 20.33], [3.367, 8.033, 24.08], [5.117, 1.637, 24.504], [1.432, 10.451, 20.777], [6.486, 4.403, 13.927], [10.366, 1.31, 22.692], [9.305, 2.399, 16.477], [5.107, 5.205, 20.816], [5.118, 6.887, 24.504], [0.67, 2.93, 15.867], [6.866, 9.282, 22.496], [10.366, 4.034, 22.498], [8.68, 8.03, 20.549], [7.0, 9.257, 20.449], [8.574, 0.896, 17.686], [6.868, 8.032, 24.079], [3.39, 4.905, 18.78], [1.373, 2.736, 20.056], [5.113, 4.077, 24.453], [8.614, 4.079, 24.454], [8.425, 10.074, 16.227], [6.867, 1.31, 22.693], [5.503, 2.81, 20.027], [8.619, 6.886, 24.505], [5.117, 0.196, 22.98], [10.235, 5.25, 18.766], [6.575, 6.687, 15.247], [3.367, 4.033, 22.494], [3.353, 3.638, 20.281], [7.04, 4.036, 20.315], [1.616, 0.197, 22.977], [6.453, 7.51, 19.675], [5.117, 5.447, 22.98], [5.116, 9.327, 24.453], [8.616, 0.198, 22.979], [6.867, 4.032, 22.496], [2.461, 9.688, 17.976], [4.804, 6.492, 19.207], [1.615, 9.327, 24.45], [2.214, 6.979, 17.064], [8.643, 5.315, 20.862], [3.367, 9.281, 22.495], [10.367, 2.783, 24.08], [1.66, 6.427, 19.03], [1.616, 5.447, 22.98], [1.616, 6.886, 24.505], [5.802, 9.283, 15.496], [5.084, 9.538, 13.149], [5.098, 3.302, 15.848], [7.488, 4.249, 16.349], [7.472, 8.441, 15.769], [1.307, 1.663, 14.382], [8.184, 7.494, 17.26], [2.92, 9.0, 14.919], [5.447, 2.786, 12.511], [6.691, 1.902, 17.364], [7.098, 10.347, 18.737], [3.969, 5.856, 15.391], [4.026, 1.235, 14.343], [5.856, 7.021, 12.645], [9.231, 1.384, 13.595], [8.29, 8.479, 13.974], [6.79, 1.512, 14.394], [3.494, 1.753, 19.294], [5.361, 5.787, 14.092], [1.47, 1.909, 17.264], [3.716, 9.127, 16.782], [4.735, 7.846, 17.557], [5.514, 1.585, 15.746]]}, "structure_after_r2SCAN": {"cell_angstrom": [10.5, 10.5, 30.0], "elements": "O O Si O O O O O O O Si O O O Si Si O O Si Si O O Si Si O O Si O Si Si O Si Si Si Si Si O Si Si O Si O Si O O O O O Si O O O O O O Si O O O O O O O Si O O Si O O O O O Hf O O Hf O O O O O Hf Hf Hf O Hf O O O O Hf O O O Hf O O Hf Hf O O O O O O O Hf O O O Hf Hf Hf O O O O O O O O Hf O O O Hf Hf Hf O Hf O Hf O O Hf O O O O Hf Hf Hf O O Sr O Sr Ta O O O Sr O O O O O Sr O O O Ta O Ta O Ta", "tags": "0101110100101101000010010111110001110000000001010000111101111101111110002112122122111122222122111122112112122111211221212211211212222112112212211111111111111111111111", "positions_angstrom": [[8.918, 8.432, 8.674], [2.765, 0.231, 12.41], [9.775, 1.052, 7.44], [7.968, 10.203, 10.38], [1.053, 10.058, 10.452], [5.793, 0.572, 11.501], [4.837, 8.443, 8.272], [9.68, 6.442, 13.074], [6.283, 1.078, 8.888], [0.777, 1.049, 6.853], [9.584, 8.025, 12.928], [5.702, 6.305, 5.844], [0.336, 8.867, 13.604], [4.938, 6.636, 10.265], [7.134, 6.383, 6.716], [1.85, 8.24, 13.723], [3.78, 4.45, 5.589], [2.109, 9.531, 5.728], [1.842, 8.138, 6.569], [5.511, 2.351, 8.242], [9.956, 4.103, 14.266], [2.535, 3.349, 7.542], [4.111, 5.93, 6.239], [8.094, 3.921, 10.733], [6.579, 3.515, 8.019], [1.651, 6.754, 14.245], [0.495, 1.12, 10.284], [4.001, 4.922, 12.534], [2.47, 6.005, 15.456], [8.455, 8.677, 10.2], [4.159, 5.885, 7.863], [8.142, 3.76, 7.741], [2.794, 3.078, 9.111], [2.619, 1.553, 13.35], [2.653, 4.344, 11.848], [10.194, 4.902, 12.893], [8.94, 2.442, 7.141], [2.239, 0.499, 6.426], [9.228, 8.556, 7.083], [8.087, 7.658, 6.314], [5.133, 6.892, 8.706], [8.111, 5.044, 6.716], [3.501, 2.99, 6.278], [4.367, 2.756, 9.311], [4.866, 2.257, 6.768], [10.37, 1.567, 11.649], [2.849, 6.98, 5.92], [6.849, 4.977, 10.9], [3.508, 9.333, 8.601], [3.264, 0.193, 7.707], [6.653, 6.576, 8.258], [2.259, 8.384, 8.138], [9.561, 8.423, 11.36], [1.218, 4.894, 12.341], [2.767, 2.753, 12.283], [2.345, 9.66, 11.271], [0.204, 7.961, 6.626], [2.617, 4.312, 10.194], [7.475, 2.396, 10.873], [7.265, 7.668, 10.629], [2.417, 8.29, 12.166], [2.011, 4.472, 15.515], [8.663, 4.085, 9.252], [6.884, 0.889, 10.402], [3.566, 9.56, 10.201], [9.248, 4.243, 11.759], [6.295, 6.482, 11.15], [1.79, 1.925, 9.637], [3.31, 7.25, 19.451], [9.102, 10.183, 6.831], [2.8, 1.732, 5.495], [9.939, 0.973, 9.06], [10.45, 7.919, 23.639], [10.258, 0.147, 18.334], [8.709, 2.697, 19.153], [6.95, 2.671, 23.641], [0.267, 7.645, 18.89], [1.703, 3.964, 24.013], [3.45, 1.196, 22.252], [5.368, 10.35, 20.289], [10.448, 9.17, 22.055], [3.45, 2.669, 23.639], [5.425, 1.036, 18.695], [10.31, 9.306, 19.974], [8.676, -0.068, 20.471], [8.712, 6.576, 18.756], [8.7, 1.525, 24.065], [3.45, 6.446, 22.253], [6.951, 6.446, 22.253], [8.698, 9.214, 24.013], [8.7, 5.333, 22.54], [4.74, 0.45, 16.705], [10.451, 6.448, 22.249], [1.699, 1.523, 24.063], [1.785, 0.833, 18.614], [1.652, 5.053, 20.356], [7.173, 5.105, 18.24], [10.412, 3.817, 19.896], [3.45, 7.92, 23.64], [5.2, 1.523, 24.065], [1.517, 10.323, 20.362], [6.795, 4.364, 13.476], [10.449, 1.197, 22.253], [9.332, 2.27, 16.101], [5.251, 5.114, 20.366], [5.201, 6.773, 24.065], [0.729, 2.973, 15.596], [6.949, 9.169, 22.057], [10.449, 3.92, 22.059], [8.734, 7.945, 20.182], [7.057, 9.177, 20.019], [8.647, 1.096, 17.626], [6.951, 7.918, 23.64], [3.492, 4.809, 18.387], [1.474, 2.584, 19.833], [5.196, 3.964, 24.014], [8.696, 3.966, 24.015], [8.346, 10.157, 15.983], [6.95, 1.196, 22.253], [5.562, 2.662, 19.812], [8.702, 6.773, 24.065], [5.2, 0.083, 22.54], [10.335, 5.102, 18.32], [6.791, 6.525, 15.144], [3.45, 3.92, 22.055], [3.425, 3.546, 19.896], [7.068, 3.954, 19.864], [1.699, 0.084, 22.538], [6.554, 7.417, 19.248], [5.2, 5.334, 22.541], [5.199, 9.214, 24.013], [8.698, 0.085, 22.54], [6.95, 3.918, 22.057], [2.617, 9.753, 17.541], [4.885, 6.406, 18.765], [1.698, 9.214, 24.011], [2.156, 6.836, 16.794], [8.73, 5.123, 20.417], [3.45, 9.168, 22.056], [10.45, 2.67, 23.641], [1.745, 6.346, 18.689], [1.699, 5.334, 22.541], [1.699, 6.773, 24.065], [5.785, 9.108, 15.192], [5.071, 9.305, 12.88], [5.268, 3.832, 15.372], [7.928, 4.358, 15.926], [7.55, 8.518, 15.571], [1.273, 1.62, 14.227], [8.364, 7.538, 16.981], [2.939, 9.025, 14.65], [5.387, 2.815, 12.304], [6.628, 2.136, 17.141], [7.132, 10.365, 18.343], [4.019, 6.243, 15.07], [3.983, 1.53, 14.239], [5.868, 6.909, 12.641], [9.178, 1.066, 13.706], [8.286, 8.584, 13.747], [6.743, 1.627, 14.304], [3.563, 1.773, 18.793], [5.567, 5.578, 14.101], [1.373, 2.102, 17.149], [3.927, 9.196, 16.378], [4.795, 7.903, 17.292], [5.492, 1.988, 15.548]]}, "run_times": ["melt and quench of 2 cells with the learned potential PET-MAD, 64 runs (166 atoms): 3,141 to 6,192 s each on 4 vCPUs (AMD EPYC).", "r²SCAN relaxation, 128 runs (166 atoms): 117 to 1,399 s each on 16 vCPUs (AMD EPYC, Intel Xeon).", "HSE06 single point, 4 runs (166 atoms): 472 to 750 s each on 16 vCPUs (AMD EPYC, Intel Xeon)."]}